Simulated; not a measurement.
{"formula": "CsZnInAs2", "space_group": "C2/m", "property": "relaxed structure and formation energy", "method": {"name": "r²SCAN+rVV10", "program": "dft"}, "notes": ["A learned potential took the relaxation's first steps, and DFT finished it. No distortion of lower symmetry was looked for, except any that an order of spins or orbitals brings, so the crystal may be unstable against one.", "The hull is built from a list of measured and predicted phases of these elements, in the same method. Most of those were relaxed by a learned potential and then loosely by DFT, which in a few left the potential's cell as it was.", "A label such as As1 counts that element's sites, in the structure's order.", "The formation energy is relative to bcc Cs, hcp Zn, fcc In and grey As.", "Our list of phases has no other structure of this formula, so none was compared."], "caution": "Some of these results are doubtful; see the notes after them.", "structure": {"cell": {"a": 13.815, "b": 4.29, "c": 10.262, "beta": 98.56}, "sites": [["Cs", "4i", 0.1554, 0, 0.1619], ["Zn", "4i", 0.1759, 0, 0.5724], ["In", "4i", 0.4544, 0, 0.3221], ["As", "4i", 0.1244, 0, 0.8006], ["As", "4i", 0.3631, 0, 0.5554]], "relaxed_in": "r²SCAN+rVV10", "before_relaxation": {"source": "a calculated one from the Alexandria database", "space_group": "C2/m", "cell": {"a": 14.119, "b": 4.371, "c": 10.429, "beta": 99.01}, "sites": [["Cs", "4i", 0.1575, 0, 0.1649], ["Zn", "4i", 0.1736, 0, 0.5734], ["In", "4i", 0.4562, 0, 0.3229], ["As", "4i", 0.1229, 0, 0.8], ["As", "4i", 0.3616, 0, 0.554]]}}, "values": {"formation_energy_eV_per_atom": -0.486, "energy_above_hull_meV_per_atom": 3, "cohesive_energy_eV_per_atom": 2.73, "band_gap_eV": 0.8, "gap_is_direct": false, "least_direct_gap_eV": 0.9, "density_g_per_cm3": 5.11, "volume_Å3_per_atom": 30.07, "magnetic_order": "none", "dimensions_of_bonding": 3, "is_polar": false, "nearest_neighbours_Å": {"Zn–As": 2.53, "In–As": 2.64, "Cs–As": 3.65}, "neighbours": {"Cs": "6 As at 3.65 to 3.94 Å and 2 Zn at 3.95 Å [distorted CsAs₆ trigonal prism; 1 more As at 4.59 Å]", "Zn": "4 As (2 at 2.53, 1 at 2.55 and 1 at 2.62 Å) and 2 In at 3.10 Å [ZnAs₄, with angles of 96, 114, 116 and 118°]", "In": "4 As (3 at 2.64 and 1 at 2.87 Å) and 2 Zn at 3.10 Å [InAs₄, with angles of 96, 101, 109 and 122°]", "As1": "1 Zn at 2.55 Å, 2 In at 2.64 Å and 4 Cs (1 at 3.67, 2 at 3.70 and 1 at 3.94 Å)", "As2": "3 Zn (2 at 2.53 and 1 at 2.62 Å), 2 In at 2.64 and 2.87 Å and 2 Cs at 3.65 Å"}, "shortest_distances_of_other_pairs_Å": {"Zn–Zn": 3.45, "In–In": 3.68}, "lowest_mixture_of_other_formulas": [{"formula": "CsZnAs", "space_group": "P-6m2", "share_of_atoms": 0.6, "formation_energy_eV_per_atom": -0.576, "structure_is_by_analogy": true}, {"formula": "InAs", "space_group": "F-43m", "share_of_atoms": 0.4, "formation_energy_eV_per_atom": -0.36, "structure_is_from": "the Materials Project"}], "energy_above_that_mixture_meV_per_atom": 3}, "notes_on_the_results": {"notes": ["Through its 4 As, Zn shares edges with 2 Zn and 2 In, and corners with 2 Zn (Zn–As–Zn 116°) and 4 In. Through its 4 As, In shares edges with 2 Zn and 1 In, and corners with 4 Zn and 2 In (In–As–In 109°). That count leaves out Cs.", "The relaxed crystal is itself among the listed phases, one from Alexandria.", "No moments survive from a start with parallel spins.", "The band gap is indirect, from the zone-boundary point k = (0, 0, 0.5) to a point near k = (0.77, 0, 0.26). The least direct gap lies at Γ. Here k is in the reciprocal axes of the conventional cell.", "At its size, the gap in r²SCAN+rVV10 is typically 20 to 40% too narrow, by our tests, and can be under half the real one."], "on_the_method": {"known_error": "On compounds with a large volume per atom in our tests, it missed measured formation enthalpies by 0.06 eV per atom and volumes by 1.7% on average. Its competing phases and elements may have used any of our builds. Put on one zero, their energies agreed within 0.13 meV per atom in nine of ten, but about one magnetic run in fifty ended in another state."}}, "run_times": {"relaxation_and_ground_state": ["The learned potential PET-MAD, first guess at the structure, which DFT may not use (10 atoms): 19 s on 4 vCPUs (AMD EPYC).", "r²SCAN+rVV10 single point (10 atoms, 36 k-points, spin-polarised): 12 s on 4 vCPUs (AMD EPYC).", "r²SCAN+rVV10 single point, 2 runs (10 atoms): 8 s (192 k-points) and 8 s (144 k-points) on 16 vCPUs (Intel Xeon).", "r²SCAN+rVV10 relaxation (10 atoms, 60 k-points, 6 steps): 12 s on 16 vCPUs (Intel Xeon).", "r²SCAN+rVV10 single point with band energies, 2 runs (10 atoms, 96 k-points): 18 s (bands at 21 k-points) and 27 s (bands at 140 k-points) on 16 vCPUs (Intel Xeon).", "Together these used 22 vCPU-minutes."]}}